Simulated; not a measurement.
{"material": "amorphous Hf₅₇Al₄₃ oxynitride with 18% N", "family": "amorphous high-κ oxides", "design": {"base": "Hf", "second": "Al", "second_percent": 43, "third": null, "third_percent": 0, "fourth": null, "fourth_percent": 0, "nitrogen": 18}, "nominal_atomic_percent": {"Al": 16.3, "Hf": 21.61, "N": 11.18, "O": 50.91}, "method": "One cell of this glass, which learned potentials quenched from the melt and DFT then relaxed. One cell's values scatter about the glass's. Springs kept the hot anions from pairing. So fast a quench leaves more disorder than a real glass has, and the composition may really crystallise or unmix. VASP then calculated the cells in r²SCAN+rVV10 at one k-point, without spin. A cell counts as relaxed if no force is over 0.15 eV/Å. A learned potential proposes how the ions follow a strain or a field, and directions in which it slides are pinned. That can leave one cell's modulus a fifth too high. The moduli are Voigt's averages, an upper bound. Neighbours are counted within 1.32 times the cation's usual distance to its three nearest anions, and their means are over the cations. The mean bond length averages each kind of bond's median. The formation energy is from the elements' crystals and molecules, whose runs had their own cutoff and k-meshes, with no correction. The electrons' responses are plain r²SCAN's. The spectrum is of independent electrons on a finer mesh, with the empty bands raised by HSE06's shift. Tauc's line is fitted where α is 30,000 to 200,000 per cm, and no gap is given where it ends well below the cells' lowest transitions. The index is at 633 nm, from ε∞ in a finite field, with that spectrum's dispersion.", "check_against_measurements": {"summary": "Against measurements on dense films and bulk glasses of oxides and oxynitrides, this method's mean error, and its root-mean-square error in a change, were: density 1% low and 5% (45 cases); Young's modulus 18% low and 21% (29 cases); index 1% high and 3% (34 cases); dielectric constant κ 3% low and 37% (76 cases); Tauc gap 13% low and 23% (31 cases, and 1 with no value). Over amorphous materials of all sorts, they were 1% high and 2% for 50 bond lengths, and 1% high and 13% for 53 coordination numbers. No formation energy or thermal conductivity was compared.", "properties": {"density": {"bar": "met", "least_change_taken_as_resolved": "12%"}, "Young's modulus": {"bar": "missed, with an error in a change of 21% (23% among films), against a bar of 11% and 64% for predicting no change", "least_change_taken_as_resolved": "26%"}, "refractive index": {"bar": "missed, with an error in a change of 4.1% among films, against a bar of 3.5% and 19% for predicting no change", "least_change_taken_as_resolved": "7%"}, "dielectric constant κ": {"bar": "missed, with an error in a change of 37% (45% among films), against a bar of 15% and 90% for predicting no change", "least_change_taken_as_resolved": "57%"}, "Tauc gap": {"bar": "missed, with an error in a change of 23%, against a bar of 9% and 39% for predicting no change", "least_change_taken_as_resolved": "26%"}, "mean bond length": {"bar": "missed, with an error in a change of 2.7% among films, against a bar of 2% and 22% for predicting no change", "least_change_taken_as_resolved": "4%"}, "mean coordination number": {"bar": "missed, with an error in a change of 13% (15% among films), against a bar of 10% and 69% for predicting no change", "least_change_taken_as_resolved": "17%"}}}, "atoms_in_the_cell": {"Al": 16, "Hf": 23, "N": 12, "O": 52}, "density_g_per_cm3": 7.769, "youngs_modulus_gpa": 174.924, "mean_coordination": 5.564, "mean_bond_length_angstrom": 2.03, "formation_energy_ev_per_atom": -3.16, "static_dielectric_constant": 17.478, "refractive_index": 2.111, "tauc_gap_ev": 4.56, "bulk_modulus_gpa": 151.56, "shear_modulus_gpa": 66.885, "electronic_dielectric_constant": 4.298, "hse06_gap_between_levels_at_gamma_ev": 4.44, "failures": [], "structure_from_the_learned_potential": {"cubic_cell_side_angstrom": 10.596, "positions_angstrom": {"Al": [[4.595, 8.283, 6.959], [10.346, 0.529, 7.796], [0.476, 6.951, 3.083], [0.47, 9.381, 1.163], [0.966, 6.063, 0.529], [0.389, 2.321, 10.038], [6.081, 2.288, 4.121], [2.798, 8.167, 0.413], [7.795, 2.391, 9.575], [2.855, 6.121, 8.532], [6.171, 3.493, 1.257], [6.748, 6.439, 2.963], [3.19, 3.413, 5.14], [3.283, 2.115, 0.922], [0.145, 2.413, 5.488], [1.939, 0.559, 3.358]], "Hf": [[0.951, 3.703, 2.482], [5.768, 7.815, 9.835], [8.023, 10.097, 9.396], [10.167, 4.968, 7.975], [2.93, 10.52, 9.26], [8.46, 5.298, 0.187], [6.796, 9.872, 4.439], [9.14, 4.717, 4.676], [8.266, 8.699, 1.875], [7.863, 2.356, 6.531], [0.288, 7.981, 7.534], [2.508, 2.722, 7.953], [7.579, 7.591, 6.737], [5.612, 4.843, 8.679], [4.044, 8.254, 3.789], [5.73, 4.961, 5.285], [2.097, 6.062, 5.402], [4.056, 5.493, 1.689], [8.89, 1.999, 2.148], [2.209, 10.034, 6.199], [5.278, 1.172, 7.23], [5.966, 0.229, 1.408], [9.981, 9.876, 4.441]], "N": [[6.799, 9.206, 0.406], [9.984, 2.997, 3.786], [9.458, 3.765, 6.405], [1.376, 6.128, 7.395], [7.244, 1.21, 8.216], [9.236, 6.698, 7.343], [6.776, 8.703, 8.267], [6.465, 1.076, 5.426], [1.552, 0.835, 7.714], [0.564, 8.904, 5.783], [10.495, 2.512, 1.139], [8.259, 10.572, 3.036]], "O": [[6.697, 8.183, 3.129], [7.687, 1.168, 0.33], [2.192, 6.809, 10.016], [4.754, 3.365, 4.264], [10.206, 5.89, 9.999], [1.584, 3.317, 6.119], [9.716, 1.36, 9.227], [4.168, 10.015, 7.274], [4.1, 1.616, 8.758], [4.938, 6.294, 3.808], [6.356, 5.909, 6.949], [1.033, 7.687, 1.406], [2.003, 8.968, 8.113], [3.265, 7.885, 5.807], [8.729, 3.884, 9.195], [2.163, 7.209, 3.701], [9.82, 8.223, 3.213], [4.073, 8.908, 9.964], [3.77, 4.989, 5.952], [1.883, 9.736, 0.24], [3.705, 2.055, 6.242], [5.694, 8.461, 5.55], [4.279, 0.705, 0.601], [2.406, 1.985, 2.481], [4.762, 5.992, 10.52], [2.289, 4.404, 3.923], [10.541, 5.497, 2.058], [8.054, 6.667, 1.652], [7.278, 3.49, 4.742], [0.577, 10.325, 2.64], [0.121, 5.962, 4.623], [9.643, 9.548, 8.227], [4.417, 6.987, 8.174], [3.826, 7.672, 1.796], [2.951, 9.983, 4.201], [6.339, 3.445, 10.035], [9.585, 1.117, 6.245], [2.115, 1.806, 10.181], [5.196, 10.117, 3.112], [2.163, 4.844, 1.148], [1.045, 0.904, 4.865], [6.057, 5.061, 2.071], [6.393, 2.063, 2.404], [8.04, 3.692, 1.392], [8.353, 9.076, 5.483], [6.058, 3.391, 7.151], [3.596, 4.46, 8.609], [9.5, 9.418, 0.406], [7.063, 6.116, 9.61], [0.853, 3.565, 8.848], [7.503, 5.995, 4.522], [4.36, 3.459, 1.204]]}}, "structure_relaxed_by_dft": {"cubic_cell_side_angstrom": 10.578, "positions_angstrom": {"Al": [[4.604, 8.263, 6.966], [10.326, 0.52, 7.784], [0.484, 6.945, 3.072], [0.462, 9.365, 1.171], [0.966, 6.066, 0.512], [0.382, 2.317, 10.014], [6.084, 2.294, 4.109], [2.792, 8.16, 0.414], [7.797, 2.379, 9.566], [2.857, 6.107, 8.518], [6.154, 3.497, 1.255], [6.715, 6.429, 2.978], [3.185, 3.398, 5.117], [3.269, 2.113, 0.913], [0.136, 2.408, 5.476], [1.939, 0.562, 3.352]], "Hf": [[0.94, 3.706, 2.472], [5.754, 7.788, 9.84], [8.008, 10.063, 9.377], [10.144, 4.952, 7.955], [2.919, 10.503, 9.244], [8.474, 5.288, 0.208], [6.781, 9.861, 4.443], [9.116, 4.724, 4.689], [8.238, 8.672, 1.877], [7.848, 2.341, 6.531], [0.296, 7.968, 7.514], [2.508, 2.734, 7.932], [7.57, 7.562, 6.695], [5.608, 4.835, 8.691], [4.069, 8.248, 3.78], [5.709, 4.94, 5.304], [2.114, 6.062, 5.386], [4.029, 5.476, 1.731], [8.854, 1.988, 2.148], [2.226, 10.027, 6.181], [5.272, 1.167, 7.224], [5.95, 0.239, 1.401], [9.973, 9.878, 4.443]], "N": [[6.783, 9.197, 0.401], [9.962, 2.993, 3.775], [9.452, 3.735, 6.391], [1.382, 6.106, 7.374], [7.224, 1.2, 8.203], [9.23, 6.671, 7.281], [6.75, 8.682, 8.245], [6.467, 1.085, 5.416], [1.549, 0.829, 7.713], [0.585, 8.883, 5.759], [10.457, 2.525, 1.13], [8.24, 10.538, 3.031]], "O": [[6.628, 8.176, 3.111], [7.676, 1.162, 0.336], [2.192, 6.808, 9.99], [4.75, 3.353, 4.255], [10.192, 5.903, 9.958], [1.583, 3.307, 6.087], [9.681, 1.365, 9.203], [4.164, 9.995, 7.268], [4.088, 1.621, 8.74], [4.908, 6.281, 3.817], [6.344, 5.894, 6.955], [1.045, 7.677, 1.4], [2.006, 8.943, 8.082], [3.278, 7.866, 5.796], [8.705, 3.883, 9.178], [2.172, 7.2, 3.678], [9.814, 8.213, 3.199], [4.065, 8.893, 9.944], [3.757, 4.956, 5.954], [1.873, 9.725, 0.242], [3.688, 2.029, 6.216], [5.681, 8.448, 5.538], [4.257, 0.699, 0.592], [2.385, 1.992, 2.469], [4.758, 5.968, 10.527], [2.315, 4.399, 3.883], [10.502, 5.502, 2.022], [8.017, 6.644, 1.675], [7.273, 3.503, 4.732], [0.574, 10.317, 2.638], [0.141, 5.935, 4.594], [9.623, 9.519, 8.208], [4.417, 6.961, 8.169], [3.837, 7.664, 1.786], [2.954, 9.968, 4.183], [6.324, 3.42, 10.02], [9.567, 1.092, 6.224], [2.105, 1.818, 10.161], [5.187, 10.139, 3.115], [2.148, 4.84, 1.132], [1.045, 0.9, 4.86], [6.03, 5.042, 2.105], [6.406, 2.065, 2.397], [8.016, 3.693, 1.389], [8.344, 9.058, 5.465], [6.037, 3.384, 7.137], [3.591, 4.45, 8.607], [9.478, 9.379, 0.401], [7.067, 6.101, 9.617], [0.849, 3.555, 8.823], [7.479, 6.023, 4.55], [4.346, 3.451, 1.21]]}}, "run_times": ["melt and quench on the learned potential PET-MAD-S 1.6 (with VASP's single points, to correct its pressure), 6 runs (98 to 103 atoms): 3,430 to 7,391 s each on 4 vCPUs (AMD EPYC, Intel Xeon).", "r²SCAN+rVV10 relaxation in VASP, 6 runs (98 to 103 atoms): 255 to 1,037 s each on 16 vCPUs (AMD EPYC, Intel Xeon).", "r²SCAN response to a field in VASP, 4 runs (98 to 103 atoms): 692 to 3,019 s each on 16 vCPUs (AMD EPYC, Intel Xeon).", "r²SCAN+rVV10 force constants in VASP, 4 runs (98 to 103 atoms): 470 to 825 s each on 16 vCPUs (AMD EPYC, Intel Xeon).", "r²SCAN+rVV10 elastic constants in VASP, 6 runs (98 to 103 atoms): 721 to 1,554 s each on 16 vCPUs (AMD EPYC, Intel Xeon).", "HSE06 levels in VASP, 4 runs (98 to 103 atoms): 215 to 262 s each on 16 vCPUs (AMD EPYC).", "r²SCAN optical spectrum in VASP, 4 runs (98 to 103 atoms): 708 to 855 s each on 16 vCPUs (AMD EPYC)."]}